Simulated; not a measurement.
{"formula": "Zr10FeSb5", "space_group": "I422", "property": "relaxed structure and formation energy", "method": {"name": "r²SCAN", "program": "dft", "known_error": "On magnetic metals in our tests, it missed measured formation enthalpies by 0.08 eV per atom and volumes by 2% on average. Its competing phases and elements may have used any of our builds. Put on one zero, their energies agreed within 0.13 meV per atom in nine of ten, but about one magnetic run in fifty ended in another state."}, "notes": ["A learned potential took the relaxation's first steps, and DFT finished it. No distortion of lower symmetry was looked for, except any that an order of spins or orbitals brings, so the crystal may be unstable against one.", "The values with spin–orbit coupling rest on a further run, with no atom moved and the spins started along c. All the others leave it out.", "The hull is built from a list of measured and predicted phases of these elements, in the same method. Most of those were relaxed by a learned potential and then loosely by DFT, which in a few left the potential's cell as it was.", "In our tests the cohesive energies of 22 transition metals missed by 0.4 eV per atom on average, and a compound carries its elements' errors in proportion.", "The states at the Fermi level are averaged over about 0.1 eV.", "A label such as Zr1 counts that element's sites, in the structure's order.", "The formation energy is relative to ω-Zr (lower in r²SCAN than its usual form), ferromagnetic bcc Fe and rhombohedral Sb.", "Our list of phases has no other structure of this formula, so none was compared.", "r²SCAN puts the magnetic metals Cr, Fe and Co too low in energy beside many of their compounds, so one that has been made can seem unstable, most of all where that element is among its competing phases. In our tests, the formation energies of CoSb, Co₂P, Zr₂Co, HfCo₂, FeGe, FeSi and Cr₃Si lay about 0.1 to 0.2 eV per atom above measured ones, but those of Pt's alloys with Cr or Fe (CrPt₃, FePt, FePt₃ and Fe₃Pt) lay about as far below.", "r²SCAN can give a metal moments that are too large, or that the real one lacks, and can choose the wrong order."], "caution": "Some of these results are doubtful; see the notes after them.", "values": {"formation_energy_eV_per_atom": -0.703, "energy_above_hull_meV_per_atom": 2, "cohesive_energy_eV_per_atom": 5.35, "band_gap_eV": 0.0, "states_at_fermi_level_per_eV_per_atom": 0.66, "unenhanced_sommerfeld_coefficient_mJ_per_K2_per_mol_of_atoms": 1.56, "density_g_per_cm3": 7.55, "volume_Å3_per_atom": 21.69, "magnetic_order": "antiferromagnetic", "kind_of_order_is_decided_in_this_method": false, "net_moment_μB_per_formula_unit": 0.0, "formation_energy_with_spin_orbit_eV_per_atom": -0.703, "band_gap_with_spin_orbit_eV": 0.0, "states_at_fermi_level_with_spin_orbit_per_eV_per_atom": 0.67, "dimensions_of_bonding": 3, "is_polar": false, "nearest_neighbours_Å": {"Fe–Sb": 2.78, "Zr–Zr": 2.78, "Zr–Fe": 2.88, "Zr–Sb": 2.93}, "neighbours": {"Zr1": "10 Zr (2 at 2.78, 4 at 3.56 and 4 at 3.60 Å) and 4 Sb at 2.93 Å", "Zr2": "1 Fe at 2.88 Å, 5 Sb at 2.93 to 3.28 Å and 9 Zr at 3.19 to 3.61 Å", "Fe": "2 Sb at 2.78 Å and 8 Zr at 2.88 Å", "Sb1": "2 Fe at 2.78 Å and 8 Zr at 2.93 Å", "Sb2": "10 Zr at 2.93 to 3.28 Å"}, "shortest_distances_of_other_pairs_Å": {"Sb–Sb": 3.91}, "lowest_mixture_of_other_formulas": [{"formula": "Zr2Sb", "space_group": "I4/mmm", "share_of_atoms": 0.773, "formation_energy_eV_per_atom": -0.745, "structure_is_from": "the Materials Project"}, {"formula": "Zr10Sb7", "space_group": "P-31m", "share_of_atoms": 0.133, "formation_energy_eV_per_atom": -0.831, "structure_is_from": "our own calculations"}, {"formula": "ZrFe2", "space_group": "Fd-3m", "share_of_atoms": 0.094, "formation_energy_eV_per_atom": -0.199, "structure_is_from": "the Materials Project"}], "energy_above_that_mixture_meV_per_atom": 2}, "structure": {"cell": {"a": 11.167, "c": 5.565}, "sites": [["Zr", "4c", 0, 0.5, 0], ["Zr", "16k", 0.0769, 0.2149, 0.7583], ["Fe", "2a", 0, 0, 0], ["Sb", "2b", 0, 0, 0.5], ["Sb", "8j", 0.337, 0.837, 0.25]], "relaxed_in": "r²SCAN", "before_relaxation": {"source": "a guess, made by putting other elements into a structure that a learned potential had relaxed, and scaling its cell", "space_group": "I422", "cell": {"a": 11.19, "c": 5.57}, "sites": [["Zr", "4c", 0, 0.5, 0], ["Zr", "16k", 0.0757, 0.2156, 0.7611], ["Fe", "2a", 0, 0, 0], ["Sb", "2b", 0, 0, 0.5], ["Sb", "8j", 0.3367, 0.8367, 0.25]]}}, "notes_on_the_results": {"notes": ["The magnetic order is undecided, since the lowest states are too close to rank with confidence."]}, "run_times": {"relaxation_and_ground_state": ["The learned potential PET-OMat, first guess at the structure, which DFT may not use (16 atoms): 15 s on 4 vCPUs (AMD EPYC).", "r²SCAN single point, 2 runs (16 atoms): 42 s (24 k-points, spin-polarised) and 47 s (160 k-points, light settings) on 4 vCPUs (Intel Xeon).", "r²SCAN single point, 8 runs (spin-polarised): from 11 s (16 atoms, 160 k-points, light settings) to 3.1 min (64 atoms, 40 k-points, light settings) on 16 vCPUs, summing to 12 min.", "r²SCAN relaxation (16 atoms, 160 k-points, spin-polarised, 5 steps): 49 s on 16 vCPUs (Intel Xeon).", "r²SCAN single point with band energies (32 atoms, 160 k-points, bands at 84 k-points, spin-polarised): 5.9 min on 16 vCPUs (Intel Xeon).", "r²SCAN single point with density of states (32 atoms, 48 k-points, 384-point k-mesh for the density of states, spin-polarised): 4.3 min on 16 vCPUs (Intel Xeon).", "r²SCAN+SOC single point with density of states (32 atoms, 48 k-points, 384-point k-mesh for the density of states): 8.6 min on 16 vCPUs (Intel Xeon).", "Together these used 8.6 vCPU-hours."]}}